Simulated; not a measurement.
{"formula": "Ba2CaWN4", "space_group": "Fddd", "property": "orbital make-up of the electronic states", "method": {"name": "r²SCAN, with Löwdin's projections of the states", "program": "our DFT code", "known_error": "In our tests on 61 crystals, our DFT code and VASP agreed within 0.05 eV on a centre and 1 point on a share nine times in ten, but another choice of orbitals often changes a share by 10 to 60% of itself, and typically moves a centre by 0.1 eV, or by 0.3 for an early metal's d and 0.7 for a metal's p."}, "notes": ["Our DFT code projects the states on free atoms' orbitals, made orthogonal by Löwdin's method, and our own script averages over energy, so counts and shares are approximate.", "A shell's centre is the mean energy of the middle 80% of its filled states, over all its element's atoms, and its marks are the means around their 10% and 90% points. Its count includes its share of the bonds, so a formally empty shell has one too.", "What a shell has below the lowest energy that is counted, as in the 2s bands of N, O and F, is left out, so its count can be short.", "Energies are from the valence-band top, and states are counted down to −12 eV, or −17 for Ba 5p. A shell may have gaps between its marks, so its centre is a mean and needn't be a level. Weight in a distant band can pull a mark far out, and the centre too.", "The shares of the highest filled and the lowest empty state are means over any states that are degenerate with them. Those within 0.3 eV can differ, since a flatter band nearby can outweigh that state.", "The rest of the states lies in shells that aren't named, such as most elements' outer s, or in no orbital, as between the atoms. Most metals' empty p shells aren't projected on, so their neighbours' counts and shares take in part of that weight.", "The empty d shells of Ba and Ca are projected on for the shares, and not for the counts.", "The d shells of Ba and Ca are wide enough to take in part of the neighbours' states, so their weight in the filled states can be too high.", "These states are calculated without spin–orbit coupling, which would split Ba 5p and W 5d.", "The remaining notes are on the crystal's structure and ground state.", "A real form can lie above another if it is made at high pressure or temperature. DFT can also misrank two forms, as r²SCAN puts rutile above anatase, and hcp Co above bcc.", "The gap in r²SCAN is typically 20 to 30% too narrow, by our tests."], "structure": {"origin_choice": 2, "cell": {"a": 10.842, "b": 11.998, "c": 17.967}, "sites": [["Ba", "16e", 0.3049, 0.125, 0.125], ["Ba", "16g", 0.125, 0.125, 0.5133], ["Ca", "16g", 0.125, 0.125, 0.2859], ["W", "16f", 0.125, 0.3825, 0.125], ["N", "32h", 0.0147, 0.0261, 0.3828], ["N", "32h", 0.1163, 0.2919, 0.2093]], "relaxed_in": "r²SCAN", "starting_structure": "a measured one from the Crystallography Open Database"}, "values": {"filled_shells": {"Ba 5p": {"electrons_per_atom": 5.9, "centre_eV": -12.28, "lower_mark_eV": -13.6, "upper_mark_eV": -11.6}, "W 5d": {"electrons_per_atom": 3.8, "centre_eV": -3.26, "lower_mark_eV": -5.0, "upper_mark_eV": -2.7}, "N 2p": {"electrons_per_atom": 4.4, "centre_eV": -1.87, "lower_mark_eV": -3.5, "upper_mark_eV": -0.5}}, "shares_within_0.3_eV_of_the_valence_band_top_percent": {"N 2p": 90, "Ba 5d": 4, "Ca 3d": 2, "the rest": 3}, "shares_within_0.3_eV_of_the_conduction_band_bottom_percent": {"Ba 5d": 62, "W 5d": 12, "Ca 3d": 10, "N 2p": 9, "the rest": 7}, "shares_of_the_highest_filled_state_percent": {"N 2p": 94, "Ba 5d": 2, "Ca 3d": 1, "the rest": 3}, "shares_of_the_lowest_empty_state_percent": {"Ba 5d": 68, "Ca 3d": 11, "W 5d": 10, "N 2p": 6, "the rest": 5}}, "ground_state": {"method": "r²SCAN", "program": "our DFT code", "energy_above_hull_meV_per_atom": 12, "magnetic_order": "none"}, "notes_on_the_results": {"notes": ["The highest energy at which Ba 5p holds most of the states is −11.33 eV, and the next band begins 7.45 eV above that.", "The remaining notes are on the crystal's structure and ground state.", "The crystal lies 12 meV per atom above another structure of this formula, one built by analogy with a form of Ba₂CaMoN₄, in space group Pbca."]}, "run_times": {"this_property": ["Our DFT code, r²SCAN single point with density of states, 2 runs (32 atoms, 4×4×4 k-mesh, 8×8×8 k-mesh for the density of states): 77 s to 2.7 min each on 16 vCPUs (AMD EPYC).", "Of these, the runs added for the analysis of the shells (methods run: r²SCAN) used 21 vCPU-minutes.", "Of these, the runs added for the analysis of the band edges (methods run: r²SCAN) used 43 vCPU-minutes.", "A calculation may also rest on runs that weren't added for it."]}}